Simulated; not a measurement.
{"material": "amorphous Nb₂O₅ on Ga₂AsP", "family": "amorphous insulators on silicon, germanium and other cubic channels", "design": {"channel": "Ga2AsP", "host": "Nb", "guest": null, "share": 0.5, "nitrogen": 0}, "what": "one periodic stack of amorphous Nb₂O₅ and Ga₂AsP(001), with two interfaces", "formula": "Ga48Nb34As20O97P20", "method": "A stack is periodic, with two abrupt interfaces on Ga₂AsP(001), and has no native oxide, interlayer, hydrogen or fixed charge. Both of the channel's faces end in Ga. The insulator has just enough extra anions to take the electrons of the faces' cut bonds. The channel is an unstrained, ordered cell of eight atoms, and not a random alloy. The insulator was melted and quenched between the faces by the learned potential PET-MAD, with every mass set to 25 u, under restraints that keep the channel whole, its back bonds free of anions, the anions apart and the film unpolarised. Then r²SCAN relaxed it for up to about eight steps at one k-point, with the channel's inner planes held, and lined up the two sides by the potentials at their atoms. The insulator's edges are medians over 6 cells of the glass alone, which PET-MAD quenched and r²SCAN relaxed. They are from PBE0 with 1/ε∞ of exact exchange, in one snapshot of PET-MAD's zero-point and 300 K vibrations. The channel's edges are HSE06's at r²SCAN's lattice, with the valence edge raised as spin–orbit coupling raises r²SCAN's. The code is our DFT code, but for the channel's lattice and spin–orbit shift and the glass's ε∞, which are VASP's.", "check_against_measurements": {"summary": "This method failed its check, against internal photoemission from one group on 12 channels and photoemission from seven groups on silicon. Between channels, a change in the insulator's conduction edge over the channel's valence edge was 0.68 eV off (root mean square), where 0.5 was allowed and predicting no change gives 0.70. A change of insulator was 0.69 eV off for electrons, against 0.64, and 0.87 for holes, against 0.92. Without silica, both were about twice as far off as predicting no change. Against internal photoemission, the conduction edges of insulators other than silica lay 0.5 eV too low on silicon, on average, and 0.5 eV too high on germanium. Barriers for holes were 0.7 eV too high on average, and Al₂O₃'s and HfO₂'s on silicon 0.9 to 2.3 eV too high. Nine of the alloy channels weren't compared, SiGe among them. The channel's gap, which the barrier for electrons subtracts, is unchecked, as are the density, the permittivity and the bonds.", "properties": {}}, "caveats": ["The potential feels no long-range field, and it sets where the ions near the interface end up, and so the interface's dipole. Melting eight pairs again in r²SCAN moved their mean barriers by up to 0.7 eV, and the standard errors leave that out.", "A stack has a gap if r²SCAN gives it over 0.3 eV at its one k-point. The others are averaged in, and the mean is unsound if they are the majority.", "By our own rule, a cell is partly crystallised if its cations' strongest Bragg peak is over half a perfect crystal's. Glassy ones have 0.15 to 0.4 of it, and some lie between.", "The hybrid's gaps of these glasses can miss those of real films by about 2 eV either way. Silica's is 9.9 eV against a measured 8.9 (Afanas'ev and Stesmans, 2000)."], "this_stack": {"electron_barrier_ev": 0.222, "hole_barrier_ev": 3.232, "r2scan_gap_at_one_k_point_ev": 1.193}, "mean_of_all_stacks": {"electron_barrier_ev": 0.111, "hole_barrier_ev": 3.342, "percent_with_a_gap": 90.0}, "partly_crystallised": false, "strongest_bragg_peak_of_the_cations": 0.185, "mean_atom_of_the_channel_faces": {"bonds_to_insulator_anions": 2.0, "bonds_to_insulator_cations": 0.062, "bonds_along_the_face": 0.0, "share_with_under_four_bonds": 0.062}, "largest_force_left_ev_angstrom": 0.447, "quench_ps": 13.8, "structure_from_learned_potential": {"lattice_angstrom": [[11.115, 0.0, 0.0], [0.0, 11.115, 0.0], [0.0, 0.0, 35.661]], "sites_fractional": [["Ga", 0.9705, 0.9652, 0.3793], ["Ga", 0.2654, 0.2734, 0.3887], ["Ga", 0.0172, 0.523, 0.3988], ["Ga", 0.2267, 0.7331, 0.39], ["Ga", 0.5253, 0.0214, 0.3843], ["Ga", 0.7344, 0.2475, 0.3871], ["Ga", 0.4787, 0.4731, 0.3926], ["Ga", 0.7618, 0.7862, 0.3925], ["P", 0.1192, 0.3814, 0.3548], ["As", 0.3722, 0.1276, 0.3498], ["P", 0.1285, 0.8718, 0.3494], ["As", 0.3803, 0.6279, 0.3537], ["P", 0.6211, 0.3798, 0.3506], ["As", 0.8781, 0.1338, 0.3501], ["P", 0.6313, 0.8812, 0.3488], ["As", 0.8689, 0.6247, 0.357], ["Ga", 0.0109, 0.2568, 0.3124], ["Ga", 0.2467, 0.0013, 0.3112], ["Ga", 0.9988, 0.7419, 0.3132], ["Ga", 0.2463, 0.5027, 0.3142], ["Ga", 0.5047, 0.2507, 0.3114], ["Ga", 0.7489, 0.0052, 0.3105], ["Ga", 0.5062, 0.7509, 0.3127], ["Ga", 0.7473, 0.504, 0.3136], ["P", 0.125, 0.125, 0.2727], ["As", 0.375, 0.375, 0.2727], ["P", 0.125, 0.625, 0.2727], ["As", 0.375, 0.875, 0.2727], ["P", 0.625, 0.125, 0.2727], ["As", 0.875, 0.375, 0.2727], ["P", 0.625, 0.625, 0.2727], ["As", 0.875, 0.875, 0.2727], ["Ga", 0.0044, 0.0, 0.2338], ["Ga", 0.2456, 0.25, 0.2338], ["Ga", 0.0044, 0.5, 0.2338], ["Ga", 0.2456, 0.75, 0.2338], ["Ga", 0.5044, 0.0, 0.2338], ["Ga", 0.7456, 0.25, 0.2338], ["Ga", 0.5044, 0.5, 0.2338], ["Ga", 0.7456, 0.75, 0.2338], ["P", 0.125, 0.375, 0.1948], ["As", 0.375, 0.125, 0.1948], ["P", 0.125, 0.875, 0.1948], ["As", 0.375, 0.625, 0.1948], ["P", 0.625, 0.375, 0.1948], ["As", 0.875, 0.125, 0.1948], ["P", 0.625, 0.875, 0.1948], ["As", 0.875, 0.625, 0.1948], ["Ga", 0.0044, 0.25, 0.1558], ["Ga", 0.2456, 0.0, 0.1558], ["Ga", 0.0044, 0.75, 0.1558], ["Ga", 0.2456, 0.5, 0.1558], ["Ga", 0.5044, 0.25, 0.1558], ["Ga", 0.7456, 0.0, 0.1558], ["Ga", 0.5044, 0.75, 0.1558], ["Ga", 0.7456, 0.5, 0.1558], ["P", 0.125, 0.125, 0.1169], ["As", 0.375, 0.375, 0.1169], ["P", 0.125, 0.625, 0.1169], ["As", 0.375, 0.875, 0.1169], ["P", 0.625, 0.125, 0.1169], ["As", 0.875, 0.375, 0.1169], ["P", 0.625, 0.625, 0.1169], ["As", 0.875, 0.875, 0.1169], ["Ga", 0.9988, 0.0096, 0.0751], ["Ga", 0.2423, 0.2532, 0.0805], ["Ga", 0.0026, 0.5047, 0.0777], ["Ga", 0.2424, 0.755, 0.0744], ["Ga", 0.5063, 0.9963, 0.0815], ["Ga", 0.7488, 0.2542, 0.0753], ["Ga", 0.5001, 0.5031, 0.0777], ["Ga", 0.7537, 0.7449, 0.0785], ["P", 0.1317, 0.3831, 0.0421], ["As", 0.378, 0.1262, 0.0475], ["P", 0.1278, 0.8985, 0.0342], ["As", 0.3728, 0.6219, 0.0345], ["P", 0.6253, 0.3871, 0.0383], ["As", 0.8731, 0.1369, 0.0308], ["P", 0.6328, 0.8807, 0.0456], ["As", 0.8801, 0.6275, 0.0359], ["Ga", 0.0225, 0.2731, 0.9981], ["Ga", 0.24, 0.0628, 0.9999], ["Ga", 0.9824, 0.7915, 0.0002], ["Ga", 0.2809, 0.4539, 0.9988], ["Ga", 0.509, 0.241, 0.0079], ["Ga", 0.7256, 0.0007, 0.9984], ["Ga", 0.5173, 0.7586, 0.0072], ["Ga", 0.7153, 0.5346, 0.9974], ["O", 0.2136, 0.372, 0.6749], ["Nb", 0.6127, 0.6416, 0.4679], ["Nb", 0.3112, 0.1699, 0.4739], ["O", 0.4747, 0.3159, 0.6357], ["Nb", 0.8822, 0.7896, 0.557], ["Nb", 0.6435, 0.6423, 0.8554], ["O", 0.2769, 0.8064, 0.4344], ["O", 0.069, 0.9813, 0.7987], ["O", 0.9675, 0.3924, 0.9652], ["Nb", 0.4839, 0.9962, 0.9474], ["O", 0.1306, 0.6275, 0.4111], ["O", 0.3119, 0.0049, 0.4915], ["O", 0.8864, 0.3346, 0.8935], ["O", 0.8463, 0.4503, 0.5297], ["O", 0.665, 0.2903, 0.7909], ["O", 0.2311, 0.4325, 0.9497], ["O", 0.0666, 0.3074, 0.7679], ["O", 0.0454, 0.6368, 0.7918], ["O", 0.8561, 0.6466, 0.9448], ["Nb", 0.4542, 0.9745, 0.8592], ["Nb", 0.2804, 0.2737, 0.9373], ["O", 0.436, 0.3531, 0.8343], ["Nb", 0.2004, 0.5364, 0.6799], ["Nb", 0.6787, 0.4238, 0.5362], ["O", 0.1176, 0.2753, 0.9097], ["O", 0.0427, 0.0229, 0.6011], ["O", 0.7221, 0.1425, 0.6141], ["O", 0.4374, 0.8811, 0.9822], ["O", 0.5499, 0.5296, 0.4365], ["O", 0.372, 0.3698, 0.4115], ["O", 0.5345, 0.0933, 0.8976], ["O", 0.2964, 0.1775, 0.7711], ["O", 0.066, 0.6253, 0.6614], ["O", 0.3181, 0.2032, 0.8893], ["Nb", 0.048, 0.8928, 0.7442], ["O", 0.0872, 0.0588, 0.7344], ["Nb", 0.4862, 0.2577, 0.879], ["O", 0.8841, 0.4851, 0.8033], ["O", 0.5872, 0.5483, 0.5174], ["O", 0.8634, 0.8327, 0.9046], ["Nb", 0.0929, 0.1845, 0.6063], ["O", 0.7097, 0.0576, 0.4809], ["O", 0.2825, 0.9638, 0.847], ["O", 0.6539, 0.216, 0.6836], ["Nb", 0.2398, 0.6401, 0.7584], ["O", 0.6245, 0.5239, 0.8059], ["O", 0.7706, 0.2806, 0.4361], ["Nb", 0.7445, 0.7823, 0.9406], ["O", 0.3067, 0.6356, 0.7098], ["O", 0.7404, 0.5185, 0.8707], ["O", 0.6468, 0.2943, 0.5063], ["O", 0.7647, 0.7156, 0.8226], ["O", 0.7758, 0.3822, 0.7264], ["O", 0.3435, 0.0949, 0.9568], ["O", 0.8792, 0.2489, 0.8288], ["O", 0.9679, 0.7466, 0.6012], ["Nb", 0.8669, 0.0409, 0.6133], ["O", 0.861, 0.9151, 0.6465], ["Nb", 0.1156, 0.9768, 0.849], ["O", 0.7493, 0.7136, 0.5602], ["O", 0.7795, 0.6067, 0.4777], ["O", 0.6412, 0.6802, 0.9799], ["O", 0.0833, 0.4865, 0.5235], ["Nb", 0.7062, 0.2271, 0.7357], ["Nb", 0.3133, 0.3631, 0.6252], ["O", 0.4702, 0.1907, 0.4657], ["O", 0.8162, 0.6609, 0.6669], ["O", 0.6453, 0.3715, 0.5837], ["Nb", 0.8787, 0.4629, 0.9281], ["O", 0.1257, 0.3737, 0.6012], ["O", 0.186, 0.8053, 0.7569], ["O", 0.0765, 0.392, 0.8424], ["O", 0.3734, 0.3151, 0.9884], ["Nb", 0.0708, 0.4595, 0.796], ["O", 0.2218, 0.178, 0.4305], ["Nb", 0.8691, 0.6608, 0.7851], ["O", 0.3992, 0.6494, 0.7793], ["Nb", 0.4584, 0.5131, 0.806], ["Nb", 0.7585, 0.3588, 0.8293], ["O", 0.8815, 0.8817, 0.4104], ["Nb", 0.6478, 0.2855, 0.635], ["Nb", 0.7352, 0.5209, 0.6969], ["O", 0.6622, 0.7503, 0.4315], ["O", 0.9163, 0.8238, 0.7678], ["O", 0.2575, 0.2871, 0.5062], ["O", 0.733, 0.4505, 0.953], ["O", 0.4531, 0.3392, 0.9221], ["O", 0.3069, 0.5331, 0.6375], ["O", 0.151, 0.1873, 0.977], ["O", 0.6516, 0.3007, 0.8663], ["O", 0.5853, 0.5463, 0.7017], ["O", 0.4782, 0.5971, 0.8543], ["Nb", 0.9999, 0.7311, 0.9096], ["O", 0.738, 0.4159, 0.6516], ["O", 0.8434, 0.8676, 0.9831], ["Nb", 0.3888, 0.8758, 0.4636], ["O", 0.4748, 0.127, 0.8291], ["O", 0.0922, 0.215, 0.5532], ["O", 0.6212, 0.1356, 0.4061], ["O", 0.4462, 0.391, 0.7657], ["O", 0.9966, 0.5701, 0.8971], ["O", 0.0847, 0.8228, 0.8706], ["O", 0.9749, 0.4917, 0.4491], ["Nb", 0.0207, 0.2465, 0.8705], ["O", 0.4768, 0.9547, 0.4294], ["O", 0.4275, 0.8996, 0.9075], ["O", 0.0688, 0.7579, 0.9555], ["O", 0.2371, 0.5087, 0.799], ["O", 0.8425, 0.9576, 0.5667], ["O", 0.8003, 0.6213, 0.7411], ["O", 0.9644, 0.7126, 0.5153], ["O", 0.4865, 0.7575, 0.4855], ["O", 0.6425, 0.7305, 0.9012], ["O", 0.1323, 0.1668, 0.8302], ["O", 0.585, 0.1146, 0.9827], ["O", 0.5432, 0.1543, 0.7495], ["Nb", 0.9335, 0.5524, 0.4953], ["O", 0.2481, 0.1932, 0.6268], ["Nb", 0.1326, 0.1572, 0.7764], ["Nb", 0.6522, 0.1871, 0.4622], ["Nb", 0.945, 0.7488, 0.6542], ["O", 0.8203, 0.1249, 0.7428], ["O", 0.0166, 0.0705, 0.8807], ["O", 0.6563, 0.9296, 0.952], ["O", 0.0215, 0.8369, 0.6959], ["Nb", 0.4572, 0.2335, 0.785], ["O", 0.3263, 0.3914, 0.5719], ["Nb", 0.17, 0.3688, 0.5482], ["O", 0.1311, 0.5247, 0.7346], ["O", 0.9434, 0.1967, 0.6307], ["O", 0.5422, 0.8628, 0.8388]]}, "structure_after_r2scan": {"lattice_angstrom": [[11.115, 0.0, 0.0], [0.0, 11.115, 0.0], [0.0, 0.0, 35.661]], "sites_fractional": [["Ga", 0.9725, 0.9642, 0.3791], ["Ga", 0.269, 0.2697, 0.3872], ["Ga", 0.0202, 0.5132, 0.3957], ["Ga", 0.2223, 0.731, 0.3889], ["Ga", 0.5245, 0.0127, 0.383], ["Ga", 0.7353, 0.2427, 0.3857], ["Ga", 0.4771, 0.4732, 0.3939], ["Ga", 0.764, 0.7814, 0.3938], ["P", 0.1229, 0.3772, 0.3532], ["As", 0.3744, 0.1237, 0.3491], ["P", 0.1279, 0.8713, 0.3484], ["As", 0.3793, 0.6266, 0.3541], ["P", 0.6204, 0.3796, 0.3514], ["As", 0.8793, 0.1312, 0.3492], ["P", 0.6329, 0.8734, 0.3488], ["As", 0.8687, 0.6214, 0.3569], ["Ga", 0.0108, 0.2552, 0.3115], ["Ga", 0.2459, 0.0009, 0.3107], ["Ga", 0.9973, 0.7407, 0.3131], ["Ga", 0.2472, 0.5031, 0.3137], ["Ga", 0.5053, 0.2503, 0.3116], ["Ga", 0.7474, 0.0025, 0.3106], ["Ga", 0.5049, 0.7482, 0.3124], ["Ga", 0.7457, 0.5031, 0.3135], ["P", 0.125, 0.125, 0.2727], ["As", 0.375, 0.375, 0.2727], ["P", 0.125, 0.625, 0.2727], ["As", 0.375, 0.875, 0.2727], ["P", 0.625, 0.125, 0.2727], ["As", 0.875, 0.375, 0.2727], ["P", 0.625, 0.625, 0.2727], ["As", 0.875, 0.875, 0.2727], ["Ga", 0.0044, 0.0, 0.2338], ["Ga", 0.2456, 0.25, 0.2338], ["Ga", 0.0044, 0.5, 0.2338], ["Ga", 0.2456, 0.75, 0.2338], ["Ga", 0.5044, 0.0, 0.2338], ["Ga", 0.7456, 0.25, 0.2338], ["Ga", 0.5044, 0.5, 0.2338], ["Ga", 0.7456, 0.75, 0.2338], ["P", 0.125, 0.375, 0.1948], ["As", 0.375, 0.125, 0.1948], ["P", 0.125, 0.875, 0.1948], ["As", 0.375, 0.625, 0.1948], ["P", 0.625, 0.375, 0.1948], ["As", 0.875, 0.125, 0.1948], ["P", 0.625, 0.875, 0.1948], ["As", 0.875, 0.625, 0.1948], ["Ga", 0.0044, 0.25, 0.1558], ["Ga", 0.2456, 0.0, 0.1558], ["Ga", 0.0044, 0.75, 0.1558], ["Ga", 0.2456, 0.5, 0.1558], ["Ga", 0.5044, 0.25, 0.1558], ["Ga", 0.7456, 0.0, 0.1558], ["Ga", 0.5044, 0.75, 0.1558], ["Ga", 0.7456, 0.5, 0.1558], ["P", 0.125, 0.125, 0.1169], ["As", 0.375, 0.375, 0.1169], ["P", 0.125, 0.625, 0.1169], ["As", 0.375, 0.875, 0.1169], ["P", 0.625, 0.125, 0.1169], ["As", 0.875, 0.375, 0.1169], ["P", 0.625, 0.625, 0.1169], ["As", 0.875, 0.875, 0.1169], ["Ga", 0.9989, 0.0069, 0.0752], ["Ga", 0.2452, 0.2499, 0.0807], ["Ga", 0.0029, 0.5042, 0.0775], ["Ga", 0.2416, 0.752, 0.0744], ["Ga", 0.5081, 0.9942, 0.0813], ["Ga", 0.7485, 0.2506, 0.0756], ["Ga", 0.5006, 0.5004, 0.0775], ["Ga", 0.7536, 0.7433, 0.0781], ["P", 0.1311, 0.3771, 0.0423], ["As", 0.3764, 0.1193, 0.0466], ["P", 0.1229, 0.8912, 0.0332], ["As", 0.3678, 0.6131, 0.0342], ["P", 0.6213, 0.3774, 0.0377], ["As", 0.8673, 0.1266, 0.0307], ["P", 0.6291, 0.8745, 0.0441], ["As", 0.8769, 0.6233, 0.0345], ["Ga", 0.0202, 0.2593, 0.0011], ["Ga", 0.2362, 0.0506, 0.0005], ["Ga", 0.9714, 0.7896, 0.9978], ["Ga", 0.2781, 0.4418, 0.998], ["Ga", 0.5067, 0.229, 0.0056], ["Ga", 0.7199, 0.9867, 0.995], ["Ga", 0.511, 0.7493, 0.0073], ["Ga", 0.7116, 0.5243, 0.9978], ["O", 0.1539, 0.3573, 0.6666], ["Nb", 0.6143, 0.6414, 0.4707], ["Nb", 0.3201, 0.1642, 0.4701], ["O", 0.4406, 0.299, 0.6329], ["Nb", 0.8327, 0.7823, 0.5426], ["Nb", 0.5998, 0.6284, 0.8491], ["O", 0.2689, 0.8063, 0.4334], ["O", 0.0482, 0.9636, 0.7959], ["O", 0.9685, 0.3782, 0.9672], ["Nb", 0.4734, 0.9814, 0.9456], ["O", 0.1216, 0.6281, 0.4093], ["O", 0.315, 0.0036, 0.4897], ["O", 0.8728, 0.3277, 0.8928], ["O", 0.8486, 0.4338, 0.5273], ["O", 0.6508, 0.285, 0.7894], ["O", 0.2221, 0.4164, 0.9489], ["O", 0.0334, 0.2812, 0.7666], ["O", 0.0224, 0.6133, 0.7867], ["O", 0.8491, 0.6349, 0.9444], ["Nb", 0.4323, 0.9455, 0.8585], ["Nb", 0.2691, 0.2589, 0.9371], ["O", 0.4236, 0.3304, 0.8305], ["Nb", 0.1388, 0.5207, 0.6729], ["Nb", 0.6841, 0.3919, 0.5341], ["O", 0.1052, 0.2589, 0.9088], ["O", 0.0128, 0.0065, 0.5932], ["O", 0.6849, 0.1235, 0.6113], ["O", 0.4286, 0.8679, 0.9808], ["O", 0.542, 0.5403, 0.4373], ["O", 0.3703, 0.3674, 0.4118], ["O", 0.5144, 0.0656, 0.8944], ["O", 0.2694, 0.1522, 0.7686], ["O", 0.0132, 0.6189, 0.6495], ["O", 0.3007, 0.1789, 0.8885], ["Nb", 0.0041, 0.8781, 0.7372], ["O", 0.0543, 0.0426, 0.7313], ["Nb", 0.4614, 0.2339, 0.8751], ["O", 0.8588, 0.467, 0.8015], ["O", 0.5938, 0.5124, 0.5146], ["O", 0.8424, 0.8125, 0.9008], ["Nb", 0.0676, 0.1648, 0.5946], ["O", 0.7171, 0.0258, 0.474], ["O", 0.2618, 0.9423, 0.8455], ["O", 0.6297, 0.2035, 0.6813], ["Nb", 0.1871, 0.6194, 0.7511], ["O", 0.5681, 0.5547, 0.7924], ["O", 0.777, 0.2631, 0.4352], ["Nb", 0.7252, 0.7598, 0.9373], ["O", 0.2524, 0.6147, 0.7028], ["O", 0.6841, 0.4882, 0.8566], ["O", 0.6624, 0.2543, 0.507], ["O", 0.7412, 0.6934, 0.821], ["O", 0.7469, 0.3714, 0.7229], ["O", 0.3379, 0.0845, 0.9565], ["O", 0.8684, 0.2263, 0.8295], ["O", 0.8638, 0.7202, 0.5913], ["Nb", 0.8296, 0.0342, 0.6032], ["O", 0.828, 0.9099, 0.6375], ["Nb", 0.0948, 0.9601, 0.8466], ["O", 0.6947, 0.7336, 0.5235], ["O", 0.7807, 0.5727, 0.4705], ["O", 0.6322, 0.6667, 0.979], ["O", 0.0866, 0.4797, 0.5178], ["Nb", 0.6819, 0.2159, 0.7334], ["Nb", 0.2753, 0.3508, 0.6212], ["O", 0.4797, 0.1804, 0.4619], ["O", 0.7634, 0.657, 0.6644], ["O", 0.6389, 0.3489, 0.5822], ["Nb", 0.8816, 0.4487, 0.9304], ["O", 0.1043, 0.3578, 0.5927], ["O", 0.1389, 0.7872, 0.7476], ["O", 0.0614, 0.3744, 0.8415], ["O", 0.3731, 0.3074, 0.9854], ["Nb", 0.0349, 0.4304, 0.7949], ["O", 0.2271, 0.1679, 0.4277], ["Nb", 0.8435, 0.6431, 0.783], ["O", 0.3405, 0.6392, 0.7743], ["Nb", 0.4167, 0.5042, 0.7982], ["Nb", 0.7373, 0.3276, 0.8316], ["O", 0.8832, 0.8801, 0.4097], ["Nb", 0.6103, 0.2728, 0.6327], ["Nb", 0.6947, 0.5122, 0.6961], ["O", 0.6737, 0.7473, 0.4355], ["O", 0.8877, 0.8078, 0.7672], ["O", 0.2669, 0.2841, 0.5021], ["O", 0.7327, 0.4398, 0.9533], ["O", 0.437, 0.3224, 0.9173], ["O", 0.268, 0.5158, 0.635], ["O", 0.147, 0.1757, 0.9776], ["O", 0.6366, 0.2527, 0.8657], ["O", 0.5463, 0.5335, 0.7054], ["O", 0.438, 0.5705, 0.8491], ["Nb", 0.9829, 0.7186, 0.908], ["O", 0.688, 0.4101, 0.651], ["O", 0.8316, 0.8597, 0.9788], ["Nb", 0.3846, 0.8692, 0.4624], ["O", 0.448, 0.1004, 0.8267], ["O", 0.0874, 0.199, 0.5428], ["O", 0.6254, 0.1257, 0.4029], ["O", 0.4158, 0.3686, 0.7629], ["O", 0.9865, 0.5548, 0.8968], ["O", 0.0608, 0.807, 0.8669], ["O", 0.9809, 0.4687, 0.4452], ["Nb", 0.0046, 0.2276, 0.8704], ["O", 0.477, 0.9424, 0.4279], ["O", 0.4045, 0.8794, 0.9066], ["O", 0.0556, 0.7581, 0.9522], ["O", 0.2002, 0.4729, 0.7864], ["O", 0.8093, 0.9495, 0.5569], ["O", 0.7757, 0.6059, 0.7389], ["O", 0.9427, 0.7001, 0.5112], ["O", 0.4744, 0.747, 0.4845], ["O", 0.6283, 0.6945, 0.8983], ["O", 0.1123, 0.1486, 0.8287], ["O", 0.5808, 0.1001, 0.9792], ["O", 0.5235, 0.1401, 0.7493], ["Nb", 0.9295, 0.5333, 0.4897], ["O", 0.2145, 0.1775, 0.6202], ["Nb", 0.105, 0.1326, 0.7745], ["Nb", 0.6619, 0.1623, 0.4594], ["Nb", 0.8876, 0.7373, 0.6455], ["O", 0.7976, 0.115, 0.7398], ["O", 0.9994, 0.0536, 0.8802], ["O", 0.6413, 0.9084, 0.9478], ["O", 0.9625, 0.8216, 0.6903], ["Nb", 0.4268, 0.2115, 0.7838], ["O", 0.3123, 0.3832, 0.5695], ["Nb", 0.1661, 0.3572, 0.5412], ["O", 0.0717, 0.5098, 0.7238], ["O", 0.9087, 0.1929, 0.6127], ["O", 0.5174, 0.8238, 0.8394]]}, "definitions": "The barrier for holes is the channel's valence edge less the insulator's, and that for electrons is the insulator's conduction edge less the channel's. By our own rule, the glass's valence edge passes over one filled level for every 20 anions, which in oxides usually puts it 0.2 to 0.7 eV under the highest, and with nitrogen can put it further. Its conduction edge passes over up to as many empty levels that are spread over fewer than ten atoms.", "run_times": ["r²SCAN and HSE06 on the channel's crystal in our DFT code (8 atoms): 49 s on 16 vCPUs (AMD EPYC).", "melt, quench and vibrations of the glass with PET-MAD, 6 runs (98 atoms): 1,696 to 1,790 s each on 4 vCPUs (Intel Xeon).", "r²SCAN relaxation of the glass in our DFT code, 6 runs (98 atoms): 217 to 749 s each on 16 vCPUs (AMD EPYC, Intel Xeon).", "levels of the glass in our DFT code, once with HSE06 and twice with dielectric-dependent PBE0, 6 runs (98 atoms): 242 to 459 s each on 16 vCPUs (AMD EPYC).", "melt and quench of the insulator on the channel with PET-MAD, 10 runs (219 atoms): 1,063 to 2,668 s each on 16 vCPUs (AMD EPYC).", "r²SCAN relaxation of the stack in our DFT code, 10 runs (219 atoms): 267 to 671 s each on 16 vCPUs (AMD EPYC, Intel Xeon)."]}